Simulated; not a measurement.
{"formula": "AgSn4", "space_group": "P4/nbm", "property": "electric field gradients and quadrupole couplings", "method": {"name": "r²SCAN", "program": "dft", "known_error": "In our tests on 74 crystals, 83 quadrupole couplings of various elements lay typically 10% from the measured ones, and within 25% four times in five, though small ones can be far off."}, "notes": ["Spin–orbit coupling is left out, which can move the gradients at and beside Sn. In our tests it moved some heavy elements' by next to nothing, and Bi's in Bi₂Se₃ by over half.", "The remaining notes are on the crystal's structure and ground state.", "r²SCAN puts grey tin, the reference for Sn, about 0.1 eV per atom too far below white tin, the metal (against the real difference in Mehl et al., arXiv:2010.07168). So a metal's formation energy can be about 0.1 eV too high for each Sn atom, as our fit to measured intermetallics also finds, with a wide scatter. That changes its energy above the hull only where elemental Sn is a competing phase."], "caution": "Some of these results are doubtful; see the notes after them.", "values": {"sites": null}, "structure": {"origin_choice": 2, "cell": {"a": 6.476, "c": 6.175}, "sites": [["Ag", "2a", 0.25, 0.25, 0], ["Sn", "8m", 0.0679, 0.9321, 0.2766]], "relaxed_in": "r²SCAN", "starting_structure": "a calculated one, made by putting other elements into a structure from the Materials Project or the Crystallography Open Database and relaxing it with the learned potential PET-OMat"}, "ground_state": {"method": "r²SCAN", "program": "dft", "energy_above_hull_meV_per_atom": 151, "magnetic_order": "none"}, "notes_on_the_results": {"notes": ["The gradients are for atoms at rest. Vzz is the tensor's principal value of largest size, in 10²¹ V/m², and η its asymmetry. None is given as a value, since a gradient at Ag didn't settle.", "The gradient at Ag didn't settle, since its Vzz of about −0.28 changes by 0.09 on a coarser mesh of k-points.", "Vzz at other sites: Sn +6.13.", "At another element's site that isn't called unsure, a coarser mesh of k-points may change the gradient by up to a quarter, or by 0.04 × 10²¹ V/m² where it is small."]}, "run_times": {"this_property": ["r²SCAN single point with electric field gradients (10 atoms, 1,458 k-points): 16 s on 16 vCPUs (AMD EPYC).", "r²SCAN single point with electric field gradients (10 atoms, 686 k-points): 26 s on 4 vCPUs (AMD EPYC).", "Together these used 6.0 vCPU-minutes."]}}